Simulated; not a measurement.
{"formula": "Sr3In7Ga2", "space_group": "Cmmm", "property": "plasma frequency and Fermi velocity", "method": {"name": "r²SCAN", "program": "The DFT code and BoltzTraP2 26.3.1", "known_error": "In our tests on 28 metals, its plasma frequencies missed the measured ones by 13% in the median and were mostly too high, most of all in the magnets Fe and FeSn, at 1.7 and 2.6 times the measured."}, "notes": ["BoltzTraP2 interpolated the bands from 3704 irreducible k-points. The sums over the Fermi surface are at 300 K, without spin–orbit coupling. The plasma frequency is Drude's, unscreened. All electrons are taken to have one mean free path λ, which isn't calculated. Correlations that make electrons heavier are left out."], "structure": {"cell": {"a": 4.763, "b": 29.793, "c": 4.714}, "sites": [["Sr", "2a", 0, 0, 0], ["Sr", "4j", 0, 0.319, 0.5], ["In", "2c", 0.5, 0, 0.5], ["In", "4i", 0, 0.2262, 0], ["In", "4i", 0, 0.4169, 0], ["In", "4j", 0, 0.083, 0.5], ["Ga", "4i", 0, 0.1364, 0]], "relaxed_in": "r²SCAN", "starting_structure": "a calculated one from the Alexandria database"}, "values": {"plasma_frequency_eV": 4.19, "rms_fermi_velocity_1e5_m_per_s": 6.67, "resistivity_times_mean_free_path_1e-16_ohm_m2": 20.0, "lowest_plasma_frequency_eV": 3.29, "highest_plasma_frequency_eV": 4.59, "resistivity_times_mean_free_path_along_best_axis_1e-16_ohm_m2": 16.5, "resistivity_times_mean_free_path_along_worst_axis_1e-16_ohm_m2": 30.8}, "ground_state": {"method": "r²SCAN", "program": "dft", "energy_above_hull_meV_per_atom": 80, "magnetic_order": "none"}, "notes_on_the_results": {"notes": ["The plasma frequency is 4.59 eV along c, 4.55 along a and 3.29 along b, with a root mean square of 4.19. On their own k-mesh, these sums have 0.42 states per eV and atom at the Fermi level.", "The resistivity times λ is 16.5 × 10⁻¹⁶ Ω m² along c, 17.5 along a and 30.8 along b, with a harmonic mean of 20.0.", "The remaining notes are on the crystal's structure and ground state.", "The crystal's relaxation began in space group P2/m with 12 atoms in the primitive cell, and ended within 0.03 Å of the higher symmetry of space group Cmmm."]}, "run_times": {"this_property": ["r²SCAN single point with band energies, 10 runs (12 atoms, 140 k-points): from 9 s (bands at 66 k-points) to 88 s (bands at 1,852 k-points) on 16 vCPUs (AMD EPYC), summing to 5.8 min.", "BoltzTraP2, band interpolation and Boltzmann transport, 4 runs (12 atoms, 6 bands): from 3 s (66 irreducible k-points) to 10 s (1,318 irreducible k-points) on 4 vCPUs (AMD EPYC), summing to 23 s.", "BoltzTraP2, band interpolation and Boltzmann transport (12 atoms, 6 bands, 3,704 irreducible k-points): 34 s on 32 vCPUs (Intel Xeon).", "Together these used 1.9 vCPU-hours."]}}